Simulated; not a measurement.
{"material": "amorphous Ge₄₂Sb₁₉Se₃₉", "family": "selector and phase-change alloys", "design": {"base": "Ge", "second": "Se", "second_percent": 39, "third": "Sb", "third_percent": 19, "fourth": null, "fourth_percent": 0}, "nominal_atomic_percent": {"Ge": 42.0, "Sb": 19.0, "Se": 39.0}, "method": "One cell of this glass, which learned potentials quenched from the melt and DFT then relaxed. One cell's values scatter about the glass's. The melts were cooled under a load, which was chosen to bring six trial glasses near their measured densities. So fast a quench leaves more disorder than a real glass has, and the composition may really crystallise or unmix. VASP then calculated the cells in r²SCAN+rVV10 at one k-point, without spin. A cell counts as relaxed if no force is over 0.15 eV/Å. A learned potential proposes how the ions follow a strain or a field, and directions in which it slides are pinned. That can leave one cell's modulus a fifth too high. The moduli are Voigt's averages, an upper bound. Neighbours are counted within 0.4 Å of the sum of their covalent radii but not across four-membered rings, and their means are over the atoms. The mean bond length averages each kind of bond's median. The formation energy is from the elements' crystals and molecules, whose runs had their own cutoff and k-meshes, with no correction. The electrons' responses are plain r²SCAN's. The spectrum is of independent electrons on a finer mesh, with the empty bands raised by HSE06's shift. Tauc's line is fitted where α is 100,000 to 400,000 per cm. The index is at 1550 nm, from that spectrum alone. The index leaves out the defects' absorption, below the Tauc gap or under 0.25 eV in r²SCAN. A nearly gapless cell's index can be a fifth from the others'.", "check_against_measurements": {"summary": "Against measurements on chalcogenide films and glasses, this method's mean error, and its root-mean-square error in a change, were: density 3% low and 4% (32 cases, and 1 with no value); Young's modulus 14% low and 20% (32 cases); index 7% high and 11% (18 cases); dielectric constant κ 4% high and 24% (8 cases, and 2 with no value); Tauc gap 22% low and 29% (27 cases). Over amorphous materials of all sorts, they were 1% high and 2% for 50 bond lengths, and 1% high and 13% for 53 coordination numbers. Between like materials the Tauc gap did no better than predicting no change. There were too few cases to judge dielectric constant κ. No formation energy or thermal conductivity was compared.", "properties": {"density": {"bar": "met", "least_change_taken_as_resolved": "10%"}, "Young's modulus": {"bar": "missed, with an error in a change of 20%, against a bar of 13% and 44% for predicting no change", "least_change_taken_as_resolved": "22%"}, "refractive index": {"bar": "missed, with an error in a change of 11%, against a bar of 3.5% and 22% for predicting no change", "least_change_taken_as_resolved": "13%"}, "mean bond length": {"bar": "missed, with an error in a change of 2.7% among films, against a bar of 2% and 22% for predicting no change", "least_change_taken_as_resolved": "4%"}, "mean coordination number": {"bar": "missed, with an error in a change of 13% (15% among films), against a bar of 10% and 69% for predicting no change", "least_change_taken_as_resolved": "17%"}}, "failed": {"Tauc gap, between like materials": "an error in a change of 29%, against a bar of 9% and 24% for predicting no change"}}, "atoms_in_the_cell": {"Ge": 41, "Sb": 18, "Se": 38}, "density_g_per_cm3": 5.094, "youngs_modulus_gpa": 35.97, "mean_coordination": 3.134, "mean_bond_length_angstrom": 2.544, "formation_energy_ev_per_atom": -0.065, "static_dielectric_constant": 20.437, "refractive_index": 4.194, "tauc_gap_ev": 0.564, "bulk_modulus_gpa": 26.159, "shear_modulus_gpa": 14.152, "electronic_dielectric_constant": 14.021, "hse06_gap_between_levels_at_gamma_ev": 0.854, "failures": [], "structure_from_the_learned_potential": {"cubic_cell_side_angstrom": 13.877, "positions_angstrom": {"Ge": [[7.491, 8.496, 0.081], [2.67, 0.462, 5.567], [0.253, 9.43, 12.969], [8.613, 2.428, 4.859], [1.918, 5.13, 7.37], [5.693, 5.207, 0.795], [0.748, 5.643, 9.473], [8.832, 1.812, 0.686], [8.222, 12.089, 7.235], [4.397, 5.254, 7.096], [2.107, 2.294, 9.644], [7.835, 11.993, 4.788], [1.172, 0.115, 10.328], [13.63, 6.114, 13.702], [1.879, 7.404, 10.707], [5.365, 11.852, 4.522], [1.367, 11.696, 2.942], [12.036, 1.955, 13.186], [5.107, 7.328, 5.825], [12.33, 2.383, 3.084], [12.199, 8.465, 10.33], [7.526, 10.415, 1.609], [4.566, 2.121, 9.235], [13.453, 0.501, 0.787], [12.643, 7.638, 6.728], [11.36, 10.406, 8.903], [8.226, 9.705, 3.924], [5.577, 6.82, 11.39], [10.642, 7.382, 5.213], [10.729, 4.655, 8.412], [9.104, 2.546, 10.431], [10.799, 3.603, 4.646], [6.822, 4.02, 4.161], [12.355, 6.487, 8.879], [1.574, 1.426, 1.82], [0.808, 6.636, 5.672], [8.011, 2.013, 7.187], [0.523, 13.196, 12.661], [8.212, 4.104, 8.645], [3.973, 12.383, 11.766], [11.716, 12.596, 10.052]], "Sb": [[9.334, 13.743, 10.675], [2.375, 9.193, 2.379], [7.825, 11.835, 13.098], [5.537, 0.858, 7.06], [3.304, 13.207, 1.68], [3.946, 10.844, 6.622], [8.941, 0.182, 3.399], [5.93, 10.615, 11.27], [4.528, 0.887, 12.913], [2.759, 8.482, 5.154], [9.721, 5.309, 12.421], [12.711, 12.152, 2.056], [4.925, 10.663, 2.197], [0.172, 5.33, 3.423], [8.214, 6.846, 10.387], [7.173, 6.789, 4.211], [11.692, 13.817, 4.208], [2.904, 4.406, 3.026]], "Se": [[8.069, 3.277, 12.505], [11.992, 7.921, 12.714], [12.858, 10.019, 7.064], [2.088, 3.482, 0.71], [7.916, 6.205, 0.709], [4.552, 0.202, 3.856], [4.388, 6.557, 2.201], [6.058, 1.213, 10.817], [12.531, 11.765, 12.153], [6.118, 3.171, 1.955], [5.215, 8.634, 13.063], [1.236, 1.966, 4.151], [6.168, 12.426, 8.411], [13.266, 13.848, 8.78], [12.09, 3.7, 6.662], [9.068, 10.122, 8.37], [10.251, 0.188, 13.286], [11.018, 3.305, 1.123], [10.61, 9.414, 3.964], [10.559, 5.724, 3.509], [8.796, 8.887, 12.013], [1.156, 3.934, 11.078], [0.617, 9.454, 10.414], [4.683, 4.881, 12.548], [9.574, 0.168, 7.76], [5.934, 9.122, 7.132], [13.593, 7.443, 1.961], [1.912, 7.356, 13.099], [1.384, 2.773, 7.419], [2.193, 11.484, 13.172], [8.626, 6.831, 6.404], [6.585, 13.866, 0.373], [2.937, 12.569, 9.608], [4.028, 7.781, 9.762], [11.298, 3.618, 10.644], [5.276, 4.434, 9.185], [1.483, 12.17, 5.285], [4.887, 3.403, 5.602]]}}, "structure_relaxed_by_dft": {"cubic_cell_side_angstrom": 13.861, "positions_angstrom": {"Ge": [[7.424, 8.348, 0.013], [2.632, 0.417, 5.672], [0.27, 9.392, 13.03], [8.585, 2.34, 4.773], [1.902, 5.192, 7.31], [5.664, 5.093, 0.783], [0.803, 5.761, 9.43], [8.933, 2.072, 0.674], [8.224, 12.059, 7.212], [4.367, 5.331, 7.073], [2.055, 2.325, 9.7], [7.842, 11.971, 4.771], [1.143, 0.11, 10.395], [13.625, 6.039, 13.494], [1.898, 7.665, 10.482], [5.376, 11.847, 4.521], [1.376, 11.665, 3.034], [12.128, 1.82, 13.084], [5.109, 7.378, 5.764], [12.379, 2.365, 3.052], [12.095, 8.43, 10.354], [7.503, 10.167, 1.646], [4.525, 2.142, 9.264], [13.405, 0.412, 0.875], [12.627, 7.64, 6.721], [11.252, 10.366, 8.97], [8.251, 9.636, 3.979], [5.445, 6.649, 11.014], [10.644, 7.32, 5.211], [10.759, 4.647, 8.377], [9.163, 2.537, 10.357], [10.767, 3.522, 4.594], [6.83, 3.994, 4.164], [12.345, 6.485, 8.86], [1.464, 1.399, 2.016], [0.818, 6.702, 5.613], [8.06, 2.003, 7.148], [0.581, 13.136, 12.725], [8.248, 4.133, 8.535], [4.029, 12.285, 11.815], [11.67, 12.563, 10.112]], "Sb": [[9.286, 13.719, 10.7], [2.486, 9.185, 2.512], [7.789, 11.791, 13.296], [5.555, 0.955, 7.066], [3.189, 13.263, 1.746], [4.171, 10.961, 6.807], [8.97, 0.052, 3.311], [6.018, 10.499, 11.342], [4.578, 0.86, 12.926], [2.723, 8.625, 5.331], [9.8, 5.342, 12.352], [12.709, 12.024, 2.093], [4.919, 10.665, 2.159], [0.119, 5.36, 3.4], [8.328, 6.807, 10.374], [7.198, 6.795, 4.134], [11.69, 13.745, 4.219], [2.889, 4.447, 3.049]], "Se": [[8.098, 3.318, 12.396], [11.903, 7.908, 12.708], [12.777, 10.02, 7.129], [1.992, 3.406, 0.803], [7.911, 6.087, 0.697], [4.487, 0.208, 3.879], [4.302, 6.515, 2.117], [6.065, 1.224, 10.821], [12.453, 11.829, 12.261], [6.002, 3.094, 2.049], [5.185, 8.522, 12.941], [1.131, 1.939, 4.331], [6.17, 12.458, 8.411], [13.244, 13.77, 8.807], [12.106, 3.735, 6.569], [8.986, 10.071, 8.373], [10.164, 0.244, 13.31], [11.206, 3.382, 0.952], [10.658, 9.352, 3.96], [10.571, 5.684, 3.471], [8.779, 8.888, 11.976], [1.209, 4.065, 11.071], [0.425, 9.595, 10.467], [4.701, 4.742, 12.587], [9.609, 0.129, 7.694], [6.077, 9.155, 7.038], [13.557, 7.349, 1.776], [1.929, 7.376, 12.893], [1.417, 2.817, 7.448], [2.235, 11.33, 13.152], [8.607, 6.793, 6.39], [6.601, 0.037, 0.478], [2.992, 12.64, 9.669], [3.794, 8.328, 9.333], [11.371, 3.563, 10.545], [5.084, 4.539, 9.229], [1.442, 12.126, 5.37], [4.892, 3.409, 5.657]]}}, "run_times": ["melt and quench on a learned NEP in LAMMPS, and an anneal on PET-MAD-S 1.6, 6 runs (97 to 103 atoms): 960 to 1,642 s each on 4 vCPUs (AMD EPYC).", "r²SCAN+rVV10 relaxation in VASP, 6 runs (97 to 103 atoms): 566 to 858 s each on 16 vCPUs (AMD EPYC, Intel Xeon).", "r²SCAN response to a field in VASP, 3 runs (97 to 103 atoms): 2,032 to 3,046 s each on 16 vCPUs (AMD EPYC).", "r²SCAN+rVV10 force constants in VASP, 3 runs (97 to 103 atoms): 485 to 536 s each on 16 vCPUs (AMD EPYC).", "r²SCAN+rVV10 elastic constants in VASP, 6 runs (97 to 103 atoms): 565 to 1,354 s each on 16 vCPUs (AMD EPYC, Intel Xeon).", "HSE06 levels in VASP, 4 runs (97 to 103 atoms): 100 to 177 s each on 16 vCPUs (AMD EPYC, Intel Xeon).", "r²SCAN optical spectrum in VASP, 4 runs (97 to 103 atoms): 397 to 749 s each on 16 vCPUs (AMD EPYC).", "r²SCAN response to a field in VASP, with no result: 67 s on 16 vCPUs (Intel Xeon)."]}